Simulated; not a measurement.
{"formula": "Ba2FeScO5", "space_group": "Cmc2_1", "property": "altermagnetism and spin splitting", "method": {"name": "r²SCAN+U (U = 2.5 eV on Fe)", "program": "dft", "known_error": "Its classing of a given order agreed with a second analysis for all 137 antiferromagnets in our tests, so it is as sure as the calculated order and structure."}, "notes": ["The remaining notes are on the crystal's structure and ground state.", "In our tests on oxides, the gap in r²SCAN with a U missed measured ones by 0.5 eV on average, and was about as often too wide as too narrow.", "r²SCAN+U can choose the wrong magnetic order, or give one to a crystal that really has none."], "values": {"is_altermagnet": false, "largest_spin_moment_within_a_sphere_μB": 3.66, "best_other_order_less_best_altermagnet_meV_per_magnetic_atom": -89}, "structure": {"cell": {"a": 3.41, "b": 15.063, "c": 10.942}, "sites": [["Ba", "4a", 0, 0.1125, 0], ["Ba", "4a", 0, 0.1338, 0.3665], ["Fe", "4a", 0, 0.4422, 0.2329], ["Sc", "4a", 0, 0.2118, 0.6563], ["O", "4a", 0, 0.0541, 0.6538], ["O", "4a", 0, 0.2891, 0.0378], ["O", "4a", 0, 0.3198, 0.2857], ["O", "4a", 0, 0.3406, 0.6777], ["O", "4a", 0, 0.499, 0.3814]], "relaxed_in": "r²SCAN+U (U = 2.5 eV on Fe)", "starting_structure": "a calculated one from the Alexandria database"}, "ground_state": {"method": "r²SCAN+U", "program": "dft", "energy_above_hull_meV_per_atom": 93, "magnetic_order": "antiferromagnetic"}, "notes_on_the_results": {"notes": ["In the calculated order, spins are opposed in all of the Fe–Fe pairs at 3.41 Å. The real crystal's pattern can be another.", "It isn't an altermagnet, since a translation takes one spin's atoms to the other's, which makes the two spins' bands the same at every k-point. Of the orders that were searched, the best altermagnet lies 89 meV per Fe higher. That compares the best order of each sort on the structure and k-points of the search's rougher runs, and so leaves out what each gains by relaxing.", "The remaining notes are on the crystal's structure and ground state.", "The crystal lies 93 meV per atom above another structure of this formula, one built by analogy with a form of Ba₂YFeO₅, in space group P2_1/m."]}}